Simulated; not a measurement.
{"formula": "MnRhSi", "space_group": "Ima2", "property": "electric field gradients and quadrupole couplings", "method": {"name": "r²SCAN", "program": "dft", "known_error": "In our tests on 74 crystals, none a known magnet or with a U, 83 quadrupole couplings lay typically 10% from the measured ones, but small ones can be far off, and in four salts with nearly degenerate d orbitals Fe's Mössbauer splittings were mostly 1.6 to 3 times too large."}, "notes": ["The gradients are for atoms at rest. Vzz is the tensor's principal value of largest size. A coupling is the size of eQVzz/h, for the isotope's tabulated quadrupole moment Q (Stone, IAEA, INDC(NDS)-0833, 2021). A site's number counts its element's sites in the structure's order.", "The gradients are those of the magnetic state, whose order, uneven filling of the orbitals or slight distortion can give a site a gradient or an asymmetry that the structure's symmetry forbids. Where it makes a site's atoms differ, the largest is given. An NQR line leaves out the hyperfine field of that order, which would split it.", "The remaining notes are on the crystal's structure and ground state.", "r²SCAN can give a metal moments that are too large, or that the real one lacks, and can choose the wrong order.", "r²SCAN's large moments on Mn made several metals' volumes over 5% too large in our tests."], "caution": "Some of these results are doubtful; see the notes after them.", "values": {"sites": {"Mn1": {"Vzz_1e21_V_per_m2": -2.34, "asymmetry": 0.26, "Vzz_axis": "at 68° to its shortest bond (to Si)", "isotope": "55Mn", "quadrupole_coupling_size_MHz": 18.7, "highest_NQR_line_MHz": 5.54}, "Mn2": {"Vzz_1e21_V_per_m2": -1.66, "asymmetry": 0.78, "Vzz_axis": "at 19° to its shortest bond (to Si)", "isotope": "55Mn", "quadrupole_coupling_size_MHz": 13.3, "highest_NQR_line_MHz": 3.64}, "Mn3": {"Vzz_1e21_V_per_m2": -3.01, "asymmetry": 0.16, "Vzz_axis": "towards a neighbouring Si", "isotope": "55Mn", "quadrupole_coupling_size_MHz": 24.0, "highest_NQR_line_MHz": 7.16}, "Rh1": {"Vzz_1e21_V_per_m2": 1.21, "asymmetry": 0.75}, "Rh2": {"Vzz_1e21_V_per_m2": -0.94, "asymmetry": 0.98}, "Si1": {"Vzz_1e21_V_per_m2": -1.99, "asymmetry": 0.6}, "Si2": {"Vzz_1e21_V_per_m2": 2.79, "asymmetry": 0.08}}}, "structure": {"cell": {"a": 7.03, "b": 11.013, "c": 6.389}, "sites": [["Mn", "4b", 0.25, 0.009, 0], ["Mn", "4b", 0.25, 0.2122, 0.3803], ["Mn", "4b", 0.25, 0.6955, 0.8912], ["Rh", "4a", 0, 0, 0.3356], ["Rh", "8c", 0.0219, 0.6289, 0.2231], ["Si", "4b", 0.25, 0.0176, 0.5948], ["Si", "8c", 0.0069, 0.6667, 0.5925]], "relaxed_in": "r²SCAN", "starting_structure": "a guess, made by putting other elements into another crystal's structure, and relaxing or resizing it with learned potentials"}, "ground_state": {"method": "r²SCAN", "program": "dft", "energy_above_hull_meV_per_atom": 0, "magnetic_order": "ferromagnetic"}, "notes_on_the_results": {"notes": ["By Löwdin's projections, Mn1's d orbitals hold 5.58 electrons, and dxy + dx²−y² − (dxz + dyz)/2 − dz² is −0.01, with z along the axis of Vzz; Mn2's d orbitals hold 5.60 electrons, and dxy + dx²−y² − (dxz + dyz)/2 − dz² is 0.00, with z along the axis of Vzz; Mn3's d orbitals hold 5.56 electrons, and dxy + dx²−y² − (dxz + dyz)/2 − dz² is −0.02, with z along the axis of Vzz. These counts move charge from anions to cations, so they compare only between sites with like neighbours, and to about 0.03 electron. A positive imbalance makes Vzz more positive, but uneven p orbitals, which aren't counted, often outweigh it.", "At Rh1, Rh2, Si1 and Si2, a coarser mesh of k-points may change the gradient by up to a quarter, or by 0.04 × 10²¹ V/m² where it is small.", "Where the asymmetry is near 1, Vzz's sign and axis say little."]}, "run_times": {"this_property": ["r²SCAN single point with electric field gradients, 2 runs (18 atoms, spin-polarised): 2.2 min (384 k-points) and 3.2 min (720 k-points) on 16 vCPUs (Intel Xeon).", "r²SCAN single point (18 atoms, 384 k-points, spin-polarised): 2.1 min on 16 vCPUs (Intel Xeon).", "Together these used 2.0 vCPU-hours."]}}